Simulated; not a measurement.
{"formula": "CaAuF6", "space_group": "P-1", "property": "altermagnetism and spin splitting", "method": {"name": "r²SCAN", "program": "dft", "known_error": "Its classing of a given order agreed with a second analysis for all 137 antiferromagnets in our tests, so it is as sure as the calculated order and structure."}, "notes": ["These values belong to the calculated collinear order, which may well not be the real one, and another order would have others.", "The values leave out spin–orbit coupling.", "The remaining notes are on the crystal's structure and ground state.", "r²SCAN can choose the wrong magnetic order, or give one to a crystal that really has none."], "caution": "The crystal's structure or ground state is in some doubt; see the notes after the results.", "structure": {"cell": {"a": 4.227, "b": 5.304, "c": 5.658, "alpha": 74.63, "beta": 67.7, "gamma": 78.63}, "sites": [["Ca", "1a", 0, 0, 0], ["Au", "1h", 0.5, 0.5, 0.5], ["F", "2i", 0.1829, 0.2537, 0.5595], ["F", "2i", 0.1651, 0.6805, 0.7621], ["F", "2i", 0.4662, 0.7904, 0.1515]], "relaxed_in": "r²SCAN", "starting_structure": "a calculated one from the Alexandria database"}, "values": {"is_altermagnet": false, "largest_spin_moment_within_a_sphere_μB": 0.37}, "ground_state": {"method": "r²SCAN", "program": "dft", "energy_above_hull_meV_per_atom": 67, "magnetic_order": "antiferromagnetic"}, "notes_on_the_results": {"notes": ["In the calculated order, spins are parallel out to 5.30 Å, and opposed in all of the Au–Au pairs at 5.63 Å and in all at 5.66 Å. The real crystal's pattern can be another.", "It isn't an altermagnet, since a translation takes one spin's atoms to the other's, which makes the two spins' bands the same at every k-point. None of the orders that were searched is one.", "The remaining notes are on the crystal's structure and ground state.", "Without a U, the gap in r²SCAN of a compound with moments on an open d shell can be several times too narrow."]}}